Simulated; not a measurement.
{"formula": "Hf6MnGe2", "space_group": "P-62m", "property": "orbital make-up of the electronic states", "method": {"name": "r²SCAN, with Löwdin's projections of the states", "program": "our DFT code", "known_error": "In our tests on 61 crystals, our DFT code and VASP agreed within 0.05 eV on a centre and 1 point on a share nine times in ten, but another choice of orbitals often changes a share by 10 to 60% of itself, and typically moves a centre by 0.1 eV, or by 0.3 for an early metal's d and 0.7 for a metal's p."}, "notes": ["Our DFT code projects the states on free atoms' orbitals, made orthogonal by Löwdin's method, and our own script averages over energy, so counts and shares are approximate.", "A shell's centre is the mean energy of the middle 80% of its filled states, over all its element's atoms, and its marks are the means around their 10% and 90% points. Its count includes its share of the bonds, so a formally empty shell has one too.", "Energies are from the Fermi level, and states are counted down to −12 eV, or −17 for Hf 5d, Ge 4s and Ge 4p. A shell may have gaps between its marks, so its centre is a mean and needn't be a level. Weight in a distant band can pull a mark far out, and the centre too.", "Densities of states are of both spins, and are converged to about 5%, except beside narrow peaks and in dips. Those at the Fermi level are averaged over about 0.1 eV, so beside a steep edge they take in its tail.", "The rest of the states lies in shells that aren't named, such as most elements' outer s, or in no orbital, as between the atoms. Most metals' empty p shells aren't projected on, so their neighbours' counts and shares take in part of that weight.", "These states are calculated without spin–orbit coupling, which would split Hf 5d.", "The remaining notes are on the crystal's structure and ground state.", "r²SCAN can give a metal moments that are too large, or that the real one lacks, and can choose the wrong order."], "values": {"filled_shells": {"Hf 5d": {"electrons_per_atom": 3.1, "centre_eV": -1.79, "lower_mark_eV": -4.8, "upper_mark_eV": -0.3}, "Mn 3d": {"electrons_per_atom": 5.8, "centre_eV": -2.3, "lower_mark_eV": -3.3, "upper_mark_eV": -0.7}, "Ge 4s": {"electrons_per_atom": 1.3, "centre_eV": -9.0, "lower_mark_eV": -9.9, "upper_mark_eV": -5.8}, "Ge 4p": {"electrons_per_atom": 3.1, "centre_eV": -2.87, "lower_mark_eV": -4.9, "upper_mark_eV": -1.0}}, "states_at_the_fermi_level_per_eV_per_atom": 0.53, "mean_states_per_eV_per_atom_in_ranges_from_the_fermi_level": {"−1.5 to 0 eV": 1.0, "−0.3 to 0 eV": 0.87, "0 to 0.3 eV": 0.53, "0 to 1.5 eV": 0.61}, "shares_at_the_fermi_level_percent": {"Hf 5d": 79, "Mn 3d": 9, "Ge 4p": 3, "the rest": 9}, "states_at_the_fermi_level_per_eV_per_atom_of_its_element": {"Hf 5d": 0.63, "Mn 3d": 0.41, "Ge 4s": 0.004, "Ge 4p": 0.077}}, "structure": {"cell": {"a": 7.382, "c": 3.688}, "sites": [["Hf", "3f", 0.4056, 0, 0], ["Hf", "3g", 0.7508, 0, 0.5], ["Mn", "1a", 0, 0, 0], ["Ge", "2d", "1/3", "2/3", 0.5]], "relaxed_in": "r²SCAN", "starting_structure": "a calculated one from the Alexandria database"}, "ground_state": {"method": "r²SCAN", "program": "our DFT code", "energy_above_hull_meV_per_atom": 63, "magnetic_order": "ferromagnetic"}, "notes_on_the_results": {"notes": ["Within 1.5 eV of the Fermi level the density of states, per eV and atom and averaged over about 0.1 eV, is highest (1.25) at −1.40 eV. It stays above half of that from −1.68 to −0.08 eV, which reaches beyond those 1.5 eV. Within 1.5 eV of the Fermi level it is lowest (0.48) at +1.20 eV."]}, "run_times": {"this_property": ["Our DFT code, r²SCAN single point with density of states (9 atoms, 360 k-points, 2,178-point k-mesh for the density of states, spin-polarised): 1.9 min on 16 vCPUs (AMD EPYC)."]}}